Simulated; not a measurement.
{"formula": "CoRuF6", "space_group": "R-3", "property": "lattice thermal conductivity", "of": {"temperature_K": 300}, "method": {"name": "the phonons' Boltzmann equation with three-phonon, four-phonon and isotope scattering but none by spins, and wave-like tunnelling between branches, on forces from r²SCAN+U", "program": "The DFT code, phono3py 4.13 and FourPhonon 1.3, with our own scripts for the force constants", "known_error": "Our test against measurement left out runs that failed such a check."}, "notes": ["The crystal is taken as perfectly ordered, and any mixing of its elements on one kind of site, as in a solid solution, would usually lower the conductivity, and greatly if their masses differ widely.", "Wavevectors q are in the reciprocal axes of the conventional cell.", "The remaining notes are on the crystal's structure and ground state.", "r²SCAN+U can choose the wrong magnetic order, or give one to a crystal that really has none."], "caution": "Some of these results are doubtful; see the notes after them.", "structure": {"cell": {"a": 5.019, "c": 13.707}, "sites": [["Co", "3a", 0, 0, 0], ["Ru", "3b", 0, 0, 0.5], ["F", "18f", 0.0125, 0.3645, 0.2487]], "relaxed_in": "r²SCAN+U (U = 2.3 eV on Co)", "starting_structure": "a calculated one, made by putting other elements into a structure from the Materials Project or the Crystallography Open Database and relaxing it with the learned potential PET-OMat"}, "values": {"conductivity_W_per_m_K": null}, "ground_state": {"method": "r²SCAN+U", "program": "dft", "energy_above_hull_meV_per_atom": 0, "magnetic_order": "antiferromagnetic"}, "notes_on_the_results": {"notes": ["Those differ slightly, which adds to the error of any difference between the runs, and can by itself fail a check.", "The conductivity isn't settled, since the fitted force constants miss the cubic forces by 33.4%, where the limit is 25%. That is a failure of the fit, which in a magnet or a metal can come of the electrons changing their state as the atoms move.", "The solution itself came to 5.36 W/(m K), as a mean over directions. That and the figures below may be far off, and count as no values. The force constants were fitted to the forces in 84 randomly displaced supercells, with Born charges found by perturbation theory with PBEsol+U, on the crystal as relaxed in that, with a U of 3.32 eV on Co and 3.5 eV on Ru.", "By direction, the solution came to 4.65 W/(m K) in the plane of a and b, and 6.79 along c.", "The forces are those of the antiferromagnetic state that was calculated, at 0 K. Its spins or orbitals then have less symmetry than the crystal, so the fit averages the force constants over their domains, and misses the harmonic forces by 3.2%. Heat that the spins carry is left out, and so is their scattering of phonons. That scattering would lower the lattice's part, above all where the spins are disordered. In our test at 300 K, MnF₂, MnO and MnTe, and NiO and Fe₂O₃ with a U, came out at 0.7 to 1.4 times their measured conductivities, but Cr₂O₃ at 3.4 times.", "The heat capacity is 2.78 MJ/(m³ K). In displacements as large as classical thermal motion's, the cubic forces are 20% of the harmonic ones. The strongest bonds set that figure, which says little of a loosely held atom. Over all the modes, most of which carry little heat, the phonons' widths are on average 3.6% of their frequencies. Four-phonon collisions make 10% of the scattering of those that carry the heat.", "Half of the heat is carried by phonons below 66 cm⁻¹, and nine tenths below 206, in a spectrum that reaches 663. Half is carried by free paths of over 14 nm, in modes that hold 2.7% of the heat capacity. Half is carried by phonons that are faster than 3.0 km/s, and half by those that live longer than 4.7 ps. These medians follow whichever modes still carry the heat, so more scattering can raise them.", "By frequency, in steps of 50 cm⁻¹ from zero, the shares of the heat are 35, 42, 9, 4, 1, 3 and 2%, with 4% above 350. By branch, counted from the lowest at each wavevector, the first 6 carry 33, 31, 19, 1, 1 and 3%, and the other 18 together 13%.", "These are the 8 modes with the largest shares of the heat on this mesh of 1,089 wavevectors, each with its number of equivalent wavevectors, its frequency, speed and lifetime, and their joint share: branch 2 at q = (1/11, 0, 0), ×6, 18 cm⁻¹, 3.8 km/s, 39 ps, 4.2%; branch 1 at q = (1/11, 0, 0), ×6, 17 cm⁻¹, 3.9 km/s, 27 ps, 3.2%; branch 3 at q = (1/11, 0, 0), ×6, 28 cm⁻¹, 4.7 km/s, 14 ps, 2.4%; branch 2 at q = (0, 1/11, 1/3), ×6, 24 cm⁻¹, 3.1 km/s, 23 ps, 1.7%; branch 3 at q = (0, 0, 1/3), ×2, 36 cm⁻¹, 4.4 km/s, 20 ps, 1.3%; branch 3 at q = (1/11, 0, 1/3), ×6, 46 cm⁻¹, 4.2 km/s, 8.6 ps, 1.2%; branch 2 at q = (1/11, 1/11, 1/3), ×6, 34 cm⁻¹, 3.6 km/s, 15 ps, 1.2%; branch 1 at q = (0, 1/11, 1/3), ×6, 21 cm⁻¹, 2.3 km/s, 28 ps, 1.1%. The modes nearest Γ also stand for the longer waves that the mesh misses, so their shares, and those of the lowest frequencies, depend on the mesh.", "It would be 10% higher without four-phonon scattering, the same with one isotope of each element, and 1% lower by relaxation times, which treat every collision as resisting the flow. Tunnelling between modes gives 8% of it, or 0.42 W/(m K), which is left out of the shares of the heat above. Our own correction for the longest sound waves, which phono3py's mesh samples poorly, gives 7% of the conductivity. In grains of 100 nm, whose walls scatter every phonon, it is 4.44 W/(m K), or 83% as much. That includes 0.42 W/(m K) of tunnelling, which was calculated again with the walls' scattering added to the modes' widths. Of the heat in those grains, tunnelling aside, half is carried below 74 cm⁻¹ and nine tenths below 266, and the lowest three branches carry 78%. With tunnelling, the conductivity within such a grain is 3.87 W/(m K) along a, 3.87 along b and 5.57 along c. Tunnelling isn't calculated again for the mean values without four-phonon scattering and with one isotope of each element, but is held at 0.42 W/(m K).", "By the fitted force constants, the lowest optical mode at Γ is 137 cm⁻¹, with 100% of its kinetic energy on F; and the lowest mode of the waves that double the cell, at q = (0, 1/2, 1), is 65 cm⁻¹, with 40% of its kinetic energy on Ru, 33% on F and 27% on Co. A mode can be low because its atoms are heavy, so these shares needn't show which atom is held most loosely.", "A separate calculation of its harmonic spectrum, by frozen waves, found no imaginary mode at its own wavevectors.", "The remaining notes are on the crystal's structure and ground state.", "In its magnetic order, a distortion strains the crystal by up to 0.5% and shifts atoms by up to 0.03 Å, which is averaged out in the structure that is given.", "The crystal has moments on Ru, which has no U, and in our tests on such compounds the gap in r²SCAN+U was typically a third of HSE06's.", "The ground state leaves out spin–orbit coupling, which is strong on Ru, and can change or remove the moments, and with them the order and any gap."]}, "run_times": {"this_property": ["Drawing of randomly displaced supercells: 3 s on 4 vCPUs (AMD EPYC).", "r²SCAN+U single point, 87 runs (spin-polarised): from 38 s (48 atoms, 12 k-points) to 14 min (80 atoms, 20 k-points) on 16 vCPUs (AMD EPYC), summing to 6.2 h.", "r²SCAN+U single point (48 atoms, 12 k-points, spin-polarised): 11 min on 16 vCPUs (AMD EPYC).", "PBEsol+U single point, 4 runs (16 atoms, spin-polarised): from 8 s (24 k-points, light settings) to 14 s (54 k-points) on 4 vCPUs (AMD EPYC), summing to 46 s.", "PBEsol+U single point (16 atoms, 200 k-points, spin-polarised): 17 s on 16 vCPUs (AMD EPYC).", "PBEsol+U search for the lowest filling of the orbitals, 2 runs (16 atoms, 18 k-points, spin-polarised, light settings): 10 s to 4.0 min each on 4 vCPUs (AMD EPYC).", "PBEsol+U relaxation (16 atoms, 54 k-points, spin-polarised, 8 steps): 20 s on 16 vCPUs (AMD EPYC).", "PBEsol+U single point with band energies, 2 runs (16 atoms, 200 k-points, spin-polarised): 14 s (bands at 22 k-points) and 23 s (bands at 133 k-points) on 16 vCPUs (AMD EPYC).", "PBEsol+U DFPT permittivity and Born charges with their ground state (16 atoms, 72 k-points, further k-points of its own for the field's response, spin-polarised): 2.3 min on 16 vCPUs (AMD EPYC).", "phono3py and FourPhonon, phonon Boltzmann transport with three-phonon scattering and randomly sampled four-phonon processes, after a fit of force constants to given forces (8 atoms, 1,089 three-phonon q-points): 3.4 min on 16 vCPUs (AMD EPYC).", "Together these used 104 vCPU-hours."]}}